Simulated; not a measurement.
{"formula": "LaFe12O19", "space_group": "P6_3/mmc", "property": "magnetic ground state among collinear orders", "method": {"name": "r²SCAN+U (U = 2.5 eV on Fe)", "program": "dft", "known_error": "On oxides and halides with a U in our tests, it told rightly whether a magnet has a net moment or is an antiferromagnet in 158 of 184, missed measured ordered moments by 0.3 μB on average, and gave an order to 10 of 11 that really have none. Its competing phases and elements may have used any of our builds. Put on one zero, their energies agreed within 0.13 meV per atom in nine of ten, but about one magnetic run in fifty ended in another state."}, "notes": ["The moments are spins alone, and a site's is that within a sphere whose radius is about 0.4 of its atom's shortest bond.", "A label such as Fe1 counts that element's sites, in the structure's order.", "In our tests on oxides, the gap in r²SCAN with a U missed measured ones by 0.5 eV on average, and was about as often too wide as too narrow."], "caution": "Some of these results are doubtful; see the notes after them.", "values": {"magnetic_order": "ferrimagnetic", "kind_of_order_is_decided_in_this_method": true, "net_moment_μB_per_formula_unit": 19.0, "magnetisation_T": 0.64, "site_moments_μB": {"Fe1": 3.41, "Fe2": 3.73, "Fe3": -3.71, "Fe4": -3.9, "Fe5": 3.93, "O1": 0.38, "O2": 0.13, "O3": 0.03, "O4": 0.05, "O5": 0.14}, "list_of_orders": [{"order": "the ground state's order (spins opposed in none of the Fe4–Fe4 pairs at 2.77 Å, none of the Fe1–Fe5 pairs at 3.04 Å, all of the Fe1–Fe3 pairs at 3.49 Å, none of the Fe2–Fe5 pairs at 3.66 Å, all of the Fe2–Fe4 pairs at 3.71 Å and none of the Fe3–Fe4 pairs at 6.05 Å)", "energy_meV_per_magnetic_atom": -200}, {"order": "spins opposed in none of the Fe4–Fe4 pairs at 2.77 Å, all of the Fe1–Fe5 pairs at 3.04 Å, none of the Fe1–Fe3 pairs at 3.49 Å, none of the Fe2–Fe5 pairs at 3.66 Å, all of the Fe2–Fe4 pairs at 3.71 Å and none of the Fe3–Fe4 pairs at 6.05 Å", "energy_meV_per_magnetic_atom": -181}, {"order": "spins opposed in none of the Fe4–Fe4 pairs at 2.77 Å, 1/4 of the Fe1–Fe5 pairs at 3.04 Å, 3/4 of the Fe1–Fe3 pairs at 3.49 Å, 1/4 of the Fe2–Fe5 pairs at 3.66 Å, all of the Fe2–Fe4 pairs at 3.71 Å and 3/4 of the Fe3–Fe4 pairs at 6.05 Å", "energy_meV_per_magnetic_atom": -173}, {"order": "spins opposed in all of the Fe4–Fe4 pairs at 2.77 Å, all of the Fe1–Fe5 pairs at 3.04 Å, none of the Fe1–Fe3 pairs at 3.49 Å, half of the Fe2–Fe5 pairs at 3.66 Å, half of the Fe2–Fe4 pairs at 3.71 Å and none of the Fe3–Fe4 pairs at 6.05 Å", "energy_meV_per_magnetic_atom": -164}, {"order": "parallel spins", "energy_meV_per_magnetic_atom": 0}]}, "structure": {"cell": {"a": 5.913, "c": 22.806}, "sites": [["La", "2c", "1/3", "2/3", 0.25], ["Fe", "2a", 0, 0, 0], ["Fe", "2b", 0, 0, 0.25], ["Fe", "4f", "1/3", "2/3", 0.5279], ["Fe", "4f", "1/3", "2/3", 0.6897], ["Fe", "12k", 0.1676, 0.3352, 0.1087], ["O", "4e", 0, 0, 0.1539], ["O", "4f", "1/3", "2/3", 0.0563], ["O", "6h", 0.8182, 0.6364, 0.25], ["O", "12k", 0.1611, 0.3222, 0.5561], ["O", "12k", 0.4899, 0.9798, 0.1558]], "relaxed_in": "r²SCAN+U (U = 2.5 eV on Fe)", "starting_structure": "a calculated one from the Materials Project"}, "ground_state": {"method": "r²SCAN+U", "program": "dft", "energy_above_hull_meV_per_atom": 24}, "notes_on_the_results": {"notes": ["By their coarse meshes of k-points, the list's energies can be several meV off.", "Spins are parallel out to 3.01 Å, and opposed in all of the Fe1–Fe3 pairs at 3.47 Å and in all of the Fe3–Fe5 pairs at 3.48 Å.", "This is the lowest state found from 85 collinear starts. The list's distances and energies, per Fe, are from rougher runs with fewer k-points, on the structure relaxed from parallel spins. With the two compared states relaxed and with the full k-points, this state lies 209 meV per Fe below parallel spins. The list leaves out further states, from −173 up.", "The electrons with a U may settle in several states, and this is the lowest that a search found in this cell."]}}